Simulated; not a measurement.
{"formula": "Ta2B", "space_group": "I4/mcm", "property": "surface energy and work function", "of": {"face": "(1 1 0)", "terminations": ["Ta, with 2 B at 0.68 Å beneath it as cut", "2 Ta, with Ta at 1.36 Å beneath it as cut"]}, "method": {"name": "r²SCAN on a slab", "program": "dft", "known_error": "In our r²SCAN tests, work functions were 0.2 eV too low on average and up to 0.7 (37 faces of 16 crystals), and five elements' mean surface energies within 21% of measurement; compounds' are untested."}, "notes": ["The surface stress is rough: in our test on one face of a metal, it went from 0.8 to 1.9 N/m with the mesh and the thickness.", "The cut breaks 45.2 Ta–Ta (2.73 to 3.10 Å) and 20.1 Ta–B (2.48 Å) bonds per nm², for the two new faces together.", "The slab's two sides differ, so its energy and stress are their means, and any pair of numbers is in the order of the terminations.", "The slab is bare and stoichiometric. A learned potential (PET-OMat) chose its cut and starting positions, from which r²SCAN relaxed it, with its middle held. A reconstruction may have been missed, and no other thickness was tried.", "The values leave out spin–orbit coupling."], "structure": {"cell": {"a": 5.789, "c": 4.862}, "sites": [["Ta", "8h", 0.1667, 0.6667, 0], ["B", "4a", 0, 0, 0.25]], "relaxed_in": "r²SCAN", "starting_structure": "a measured one from the Crystallography Open Database", "slab": {"atoms": 24, "thickness_A": 16.4, "surface_cell": {"a": 4.76, "b": 4.76, "gamma": 118.6}}}, "values": {"mean_surface_energy_J_per_m2": 3.64, "work_function_eV": [3.16, 4.37], "mean_tensile_surface_stress_averaged_over_directions_N_per_m": 3.2, "outer_atoms_move_out_from_slab_middle_A": [{"Ta": -0.1}, {"Ta": -0.16}]}, "ground_state": {"method": "r²SCAN", "program": "dft", "energy_above_hull_meV_per_atom": 33, "magnetic_order": "none"}, "run_times": {"this_property": ["The learned potential PET-OMat, first guess at the structure, which DFT may not use (6 atoms): 7 s on 4 vCPUs (Intel Xeon).", "The learned potential PET-OMat, screening and relaxations of candidate slabs, 4 runs (at most 112 atoms): from 28 s (1 face) to 3.2 min (13 faces) on 16 vCPUs (AMD EPYC), summing to 5.4 min.", "r²SCAN relaxation in a fixed cell, 4 runs (cell with vacuum): from 81 s (24 atoms, 64 k-points, 4 steps) to 11 min (60 atoms, 32 k-points, 6 steps) on 16 vCPUs, summing to 16 min.", "r²SCAN single point, 5 runs: from 23 s (24 atoms, 144 k-points, cell with vacuum) to 90 s (60 atoms, 60 k-points, cell with vacuum) on 16 vCPUs, summing to 3.4 min.", "r²SCAN single point, 3 runs (6 atoms): from 15 s (2,304 k-points) to 71 s (2,760 k-points) on 4 vCPUs, summing to 1.7 min.", "Together these used 6.6 vCPU-hours.", "These runs were for 4 cuts of its faces together."]}}